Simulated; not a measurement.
{"formula": "FrK2F3", "space_group": "P-3m1", "property": "relaxed structure and formation energy", "method": {"name": "r²SCAN", "program": "dft", "known_error": "On oxides and halides in our tests, it missed measured formation enthalpies by 0.07 eV per atom and volumes by 1% on average."}, "notes": ["A learned potential took the relaxation's first steps, and DFT finished it. No distortion of lower symmetry was looked for, except any that an order of spins or orbitals brings, so the crystal may be unstable against one.", "The values with spin–orbit coupling rest on a further run, with no atom moved. All the others leave it out.", "The hull is built from a list of measured and predicted phases of these elements, in the same method. Most of those were relaxed by a learned potential and then loosely by DFT, which in a few left the potential's cell as it was.", "A label such as F1 counts that element's sites, in the structure's order.", "The formation energy is relative to bcc Fr (a calculated form, as the solid has never been made), bcc K and F₂ molecules.", "Our list of phases has no other structure of this formula, so none was compared.", "Nearly all the compounds of Fr from which the hull is built are copies of like elements' compounds, so a missing competing phase is likelier than usual.", "Francium has no stable isotope, so this crystal is radioactive.", "The gap of a halide in r²SCAN is typically 25 to 35% too narrow, by our tests.", "With spin–orbit coupling a gap in r²SCAN is usually too narrow, so it needn't be nearer the real one than the gap without."], "values": {"formation_energy_eV_per_atom": -2.842, "energy_above_hull_meV_per_atom": 30, "band_gap_eV": 6.02, "gap_is_direct": false, "least_direct_gap_eV": 6.07, "density_g_per_cm3": 4.5, "volume_Å3_per_atom": 22.02, "magnetic_order": "none", "formation_energy_with_spin_orbit_eV_per_atom": -2.844, "band_gap_with_spin_orbit_eV": 5.92, "least_direct_gap_with_spin_orbit_eV": 6.02, "dimensions_of_bonding": 3, "is_polar": false, "nearest_neighbours_Å": {"K–F": 2.71, "Fr–F": 3.01}, "neighbours": {"Fr": "6 F at 3.01 Å [FrF₆ octahedron, angles 82 to 98°]", "K": "6 F at 2.71 Å [KF₆ octahedron, angles 86 to 94°]", "F1": "6 K at 2.71 Å", "F2": "3 K at 2.71 Å and 3 Fr at 3.01 Å"}, "shortest_distances_of_other_pairs_Å": {"K–K": 3.69, "Fr–Fr": 3.97}, "lowest_mixture_of_other_formulas": [{"formula": "KF", "space_group": "Fm-3m", "share_of_atoms": 0.667, "formation_energy_eV_per_atom": -2.929, "structure_is_from": "the Materials Project"}, {"formula": "FrF", "space_group": "Fm-3m", "share_of_atoms": 0.333, "formation_energy_eV_per_atom": -2.761, "structure_is_by_analogy": true}], "energy_above_that_mixture_meV_per_atom": 30}, "structure": {"cell": {"a": 3.969, "c": 9.686}, "sites": [["Fr", "1a", 0, 0, 0], ["K", "2d", "1/3", "2/3", 0.351], ["F", "1b", 0, 0, 0.5], ["F", "2d", "1/3", "2/3", 0.7983]], "relaxed_in": "r²SCAN", "before_relaxation": {"source": "a guess, made by putting other elements into another crystal's structure, with its cell estimated from like compounds, by learned potentials and a fit to DFT's volumes", "space_group": "P-3m1", "cell": {"a": 3.967, "c": 9.759}, "sites": [["Fr", "1a", 0, 0, 0], ["K", "2d", "1/3", "2/3", 0.3478], ["F", "1b", 0, 0, 0.5], ["F", "2d", "1/3", "2/3", 0.8049]]}}, "notes_on_the_results": {"notes": ["The relaxed crystal is itself among the listed phases, one built by analogy with a form of CsK₂F₃.", "No moments survive from a start with parallel spins.", "The band gap is indirect, from M to Γ. The least direct gap lies at Γ."]}, "run_times": {"relaxation_and_ground_state": ["The learned potential PET-MAD, first guess at the structure, which DFT may not use (6 atoms): 12 s on 4 vCPUs (Intel Xeon).", "r²SCAN single point, 3 runs (6 atoms): from 4 s (50 k-points) to 12 s (400 k-points) on 4 vCPUs, summing to 23 s.", "r²SCAN relaxation (6 atoms, 72 k-points, 6 steps): 12 s on 4 vCPUs (AMD EPYC).", "r²SCAN single point with band energies, 2 runs (6 atoms, 72 k-points): 4 s (bands at 77 k-points) and 6 s (bands at 9 k-points) on 4 vCPUs.", "r²SCAN+SOC single point with band energies (6 atoms, 50 k-points, bands at 9 k-points): 23 s on 4 vCPUs (Intel Xeon).", "r²SCAN+SOC single point with band energies (6 atoms, 50 k-points, with a search for the band edges over many further k-points): 41 s on 16 vCPUs (Intel Xeon).", "Together these used 16 vCPU-minutes."]}}